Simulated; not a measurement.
{"formula": "Rb2LiUS4", "space_group": "P2/m", "property": "refractive index and optical absorption", "method": {"name": "r²SCAN+rVV10 by independent particles, moved to HSE06's gap, without excitons, local fields, phonons or spin–orbit coupling", "program": "dft", "known_error": "We have no test on magnets, and in our tests on 54 other crystals with direct gaps over 1.2 eV, it missed the refractive index measured below the gap by 3% on average."}, "notes": ["Spin–orbit coupling, which is left out, splits a partly filled f shell, and may change the gap and this spectrum markedly.", "The onsets share the error of HSE06's gap. We have no test on such magnets, and in our tests on four magnetic dioxides of actinides HSE06 missed the measured gap by 0.3 eV on average.", "The remaining notes are on the crystal's structure and ground state.", "A partly filled 5f shell has several states in r²SCAN, and a calculation can end in one that is up to 0.1 eV per atom above the lowest, with another gap and another ranking of the magnetic orders.", "The ground state's moments on uranium are the spins alone, without the orbital moments that spin–orbit coupling brings. The real moments on uranium, and their order, may be quite different, or they may vanish.", "r²SCAN puts the filled 5f levels of uranium too high and the empty ones too low, so the real gap may be much wider than r²SCAN's.", "With spin–orbit coupling a gap in r²SCAN+rVV10 is usually too narrow, so it needn't be nearer the real one than the gap without.", "r²SCAN+rVV10 can choose the wrong magnetic order, or give one to a crystal that really has none."], "caution": "Some of these results are doubtful; see the notes after them.", "structure": {"cell": {"a": 6.699, "b": 4.113, "c": 7.864, "beta": 107.01}, "sites": [["Rb", "1a", 0, 0, 0], ["Rb", "1e", 0.5, 0.5, 0], ["Li", "1f", 0, 0.5, 0.5], ["U", "1g", 0.5, 0, 0.5], ["S", "2m", 0.2535, 0, 0.6891], ["S", "2n", 0.2766, 0.5, 0.3134]], "relaxed_in": "r²SCAN+rVV10", "starting_structure": "a calculated one from the Alexandria database"}, "values": {"refractive_index_at_long_wavelengths": 2.18, "electronic_permittivity": 4.73, "refractive_index_at_589_nm": 2.3, "refractive_index_at_589_nm_by_polarisation": {"at 47° from c": 2.13, "along b": 2.33, "at 30° from a": 2.44}, "birefringence_at_long_wavelengths": 0.241, "birefringence_at_589_nm": 0.311, "abbe_number": null, "onset_of_direct_absorption_at_1_per_μm_eV": 2.7, "onset_above_band_gap_eV": 0.36, "onset_of_direct_absorption_at_10_per_μm_eV": 3.35, "direct_absorption_at_589_nm_per_μm": 0, "efficiency_of_an_ideal_solar_cell_0.5_μm_thick_by_direct_absorption_percent": 7.2}, "ground_state": {"method": "r²SCAN+rVV10", "program": "dft", "energy_above_hull_meV_per_atom": 31, "magnetic_order": "antiferromagnetic"}, "notes_on_the_results": {"notes": ["Every transition is moved up by 1.23 eV, which makes the least direct gap 2.34 eV, as in HSE06. That is also its band gap.", "The transition across r²SCAN+rVV10's least direct gap is forbidden or nearly so: its Kane energy 2|p|²/m is under 0.01 eV. No transition at that point up to 3.0 eV higher has a mean Kane energy of 1 eV.", "Direct absorption that is under 1 per μm, but can still matter in a thick piece, begins at the least direct gap of 2.34 eV.", "Some polarisation reaches 1 per μm at 2.66 eV, and at 3.18 eV all of them do, a spread of 0.52 eV. The first polarisation lies at 18° from a and the last nearly perpendicular to the ab plane, 81° apart. In between, the strongest absorption falls back to 1.9 per μm, at 3.03 eV.", "Up to 9 eV, the mean ε₂, smoothed by 0.1 eV, has peaks of 3.5 at 4.0 eV, 5.0 at 5.6 eV and 4.4 at 6.5 eV.", "The mean index rises by 0.1345 from 656 to 486 nm, for an Abbe number of 9.7, which doesn't count, since the crystal absorbs at or near those wavelengths.", "Sunlight (AM1.5G) offers 8.4 mA/cm² above the band gap of 2.34 eV, of which a film 500 nm thick on a mirror, with no reflection at its front, absorbs 3.9. With only the radiative loss of a perfect absorber with that gap, a film's efficiency would be 7.2%. That is as uncertain as the absorption near the edge.", "The shift exceeds the gap that it corrects, so the strength of the absorption near the edge is uncertain. Where that absorption is strong, the index is uncertain too, even at long wavelengths. In a magnet one shift for all transitions is crude, and those within an ion's own shell, which colour many such crystals, are missing. With uranium, spin–orbit coupling could lower the edge by anything from almost nothing to about 1.2 eV, and no value from this spectrum is corrected for that. If p, d or f levels of uranium form a band edge, spin–orbit coupling mixes them, which can brighten a weak or forbidden transition, though not one that parity forbids, and can shrink the spread between polarisations. r²SCAN+rVV10 misplaces the f levels of uranium, so the transitions from or to them are unreliable."]}, "run_times": {"this_property": ["HSE06 single point with band energies, 2 runs (16 atoms, 24 k-points, bands at 5 k-points, spin-polarised): 3.0 to 5.4 min each on 16 vCPUs.", "PBEsol+U single point, 2 runs (16 atoms, 9 k-points, spin-polarised): 13 to 20 s each on 4 vCPUs (Intel Xeon).", "PBEsol+U search for the lowest filling of the orbitals (16 atoms, 9 k-points, spin-polarised, light settings): 2.3 min on 4 vCPUs (Intel Xeon).", "r²SCAN+rVV10 single point with independent-particle optics, 2 runs (16 atoms, 105 k-points, spin-polarised): 36 s (1 k-point for the optics, 49 empty bands) and 4.4 min (99 empty bands, k·p interpolation between the k-points) on 16 vCPUs (AMD EPYC).", "Together these used 3.8 vCPU-hours."]}}